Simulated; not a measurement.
{"material": "amorphous GeO₂", "defect": "Co in place of Ge", "method": "These results are calculated by density functional theory, in the hybrid HSE06 unless a key names another functional. The film is modelled by 6 periodic cells, with no surface, which were chosen from 11 for a low energy and a wide gap. First the learned potential PET-MAD-S 1.6 quenched them from the melt at about 60 K/ps, with springs to keep hot anions from pairing. r²SCAN then aged each by keeping whichever of over 100 local disturbances lowered it, and r²SCAN+rVV10 relaxed it to zero stress. Plain r²SCAN then relaxed its atoms once more. Each site is a random Ge atom of a cell. The film only relaxes about the defect, and isn't melted or annealed with it, so an impurity that was there during growth may be bonded otherwise. Our plane-wave PAW DFT code relaxed each charge at fixed volume and spin, first in r²SCAN (500 eV) from distorted starts and from the neighbouring charges' structures, and then in HSE06 (450 eV) from the best of those, at the k-point (¼, ¼, ¼), with Γ too for the band edges. Spin–orbit coupling and zero-point motion are left out. Charged cells have Kumagai and Oba's correction, and vertical levels that of Gake et al., both in our own code, with the film's dielectric constants from perturbation theory in r²SCAN, at Γ in one to three of its cells.", "known_error": "In our tests, mostly on vacancies, H and main-group guests in oxides and nitrides, a site's thermodynamic level in HSE06 moved by 0.05 eV in VASP at the same structures (root mean square), by 0.2 in a cell four times as large, and by 0.2 with 60% more starts, which moved a mean of six sites by 0.1. Most hardly moved, and a few by 1 eV or more. Those starts moved HSE06's vertical levels by 0.4 eV, and formation energies in both HSE06 and r²SCAN by 0.2, apart from two sites in Si₃N₄. Where we compared them, HSE06's gaps of such cells lay from about 1.5 eV under measured ones (SiO₂ and AlN) to about 1 over (Nb₂O₅), so whether a level near an edge is in a real film's gap isn't settled.", "check_against_measurements": "In HSE06, eleven vertical levels in amorphous oxides were 0.9 eV from measured absorption, photoemission and detrapping energies (root mean square), which misses our bar of 0.6, though an absorption also has the attraction that these leave out. The error in a change was 1.2 eV, against 2.1 for predicting none. HSE06's thermodynamic levels in two silicate glasses failed against redox potentials in melts: under 80% of pairs were in order, and changes were worse than predicting none. A melt compensates each charge and these cells don't, and the errors follow the defect's charge, by about 1 eV for each unit.", "definitions": "A level is the Fermi level at which two relaxed charges are equal in energy, whatever barrier lies between them. A vertical level keeps the atoms of its first charge, and has no attraction between electron and hole. Each method's edges are its own highest filled and lowest empty levels of the same cell with nothing added. They can be tail states, and they and the film's own traps can lie on the miscoordinated atoms that a fast quench leaves. U is the level at which a charge gains an electron less that at which it loses one. It is given only at sites where every carrier is on or beside the defect, and the spin on the Co changes in both steps with no bond between anions made or broken, so its mean needn't be the difference of the mean levels. A carrier counts as spread if under about half of it lies in a sphere of 15 atoms' volume. So small a cell can't hold a shallow, hydrogen-like state. A state with no unpaired electron is spin-restricted. Each method has its own state of each charge, which is the lowest that it found, except that one with a spread carrier has to be 0.7 eV lower to count, and one with a carrier trapped elsewhere 0.5 eV. Charges that weren't tried can be lower, as the film itself can trap further carriers. A bond is any contact within 0.45 Å of the covalent radii's sum that no third atom bridges at over 80°. Formation energies have the Fermi level at the method's own valence edge, and exchange atoms with fcc Co and Ge. They leave out what the glass itself gained, where undoing the defect shows a gain. If the Co held all the change, its formal valence would be the charge plus 4. An atom's spin or share is that in its Voronoi cell.", "charges_tried": ["+1", "0", "−1", "−2"], "charges_left_out_as_too_large_for_the_cell": ["−3"], "site": "4 of 6", "place_angstrom": [0.16, 8.13, 9.55], "bonds_of_the_Ge_that_was_there_in_r2scan": "O at 1.73, O at 1.75, O at 1.76, O at 1.79 Å", "the_host_cells_atoms_by_number_of_bonds_in_r2scan": {"Ge": {"4": 35, "5": 1}, "O": {"2": 71, "3": 1}}, "structure_before_relaxing_made_from_the_r2scan_host": {"lattice_angstrom": [[11.869, 0.055, -0.05], [0.055, 12.059, -0.165], [-0.05, -0.165, 12.231]], "positions_angstrom": {"Ge1": [2.55, 2.88, 2.69], "Ge2": [2.22, 9.86, 6.77], "Ge3": [2.23, 8.12, 4.3], "Ge4": [9.19, 2.96, 6.04], "Ge5": [11.21, 7.44, 3.66], "Ge6": [11.16, 3.97, 8.07], "Ge7": [5.9, 1.23, 11.0], "Ge8": [8.82, 8.25, 9.52], "Ge9": [4.68, 5.85, 8.45], "Ge10": [6.89, 10.37, 10.67], "Ge11": [6.5, 4.24, 6.69], "Ge12": [1.86, 4.73, -0.04], "Ge13": [11.54, 9.73, 1.49], "Ge14": [11.7, 7.22, 0.14], "Ge15": [7.9, 3.45, 0.23], "Ge16": [6.11, 8.48, 0.77], "Ge17": [5.13, 2.55, 4.39], "Ge18": [2.1, 11.96, 1.6], "Ge19": [2.7, 9.53, 9.87], "Ge20": [6.92, 7.27, 6.94], "Ge21": [1.34, 5.29, 4.46], "Ge22": [8.05, 2.07, 3.3], "Ge23": [4.08, 11.91, 5.46], "Ge24": [1.48, 6.04, 7.77], "Ge25": [4.33, 10.14, 2.8], "Ge26": [8.66, 8.74, 4.87], "Ge27": [9.0, 0.45, 7.82], "Ge28": [9.6, 11.22, 3.54], "Ge29": [2.97, 0.39, 11.22], "Ge30": [4.07, 6.73, 11.26], "Ge31": [6.05, 11.85, 8.08], "Ge32": [10.84, 10.35, 6.32], "Ge33": [8.56, 6.64, -0.04], "Ge34": [0.94, 2.29, 9.94], "Ge35": [9.85, 2.2, 10.27], "O36": [4.37, 1.22, 11.84], "O37": [3.28, 5.21, 11.53], "O38": [9.49, 7.68, 3.72], "O39": [2.87, 8.48, 5.87], "O40": [5.21, 7.05, 7.27], "O41": [9.08, 0.69, 3.06], "O42": [11.48, 9.03, -0.09], "O43": [8.48, 9.67, 10.5], "O44": [2.34, 1.27, 9.86], "O45": [1.59, 5.37, 6.18], "O46": [4.82, 11.51, 6.96], "O47": [8.25, 10.3, 4.19], "O48": [10.06, 11.11, 7.69], "O49": [2.01, 1.22, 2.9], "O50": [0.86, 10.82, 2.06], "O51": [10.17, 6.46, 0.57], "O52": [7.54, 5.65, 6.63], "O53": [7.71, 5.16, 0.26], "O54": [5.86, 9.32, 11.59], "O55": [7.14, 8.13, 5.43], "O56": [6.97, 11.96, 11.39], "O57": [2.97, 5.57, 8.55], "O58": [11.41, 1.43, 10.43], "O59": [11.81, 8.03, 2.08], "O60": [10.42, 8.44, 8.9], "O61": [5.25, 6.39, 10.01], "O62": [7.65, 2.96, 6.9], "O63": [6.16, 10.44, 9.09], "O64": [4.88, 11.04, 4.17], "O65": [0.99, 5.97, 0.82], "O66": [6.55, 1.58, 4.04], "O67": [5.6, 1.16, 9.27], "O68": [3.53, 10.83, 10.68], "O69": [0.2, 6.82, 10.7], "O70": [10.42, 4.11, 6.49], "O71": [7.63, 2.86, 1.83], "O72": [0.49, 8.37, 4.62], "O73": [2.22, 3.44, 1.09], "O74": [8.57, 6.8, 10.47], "O75": [0.52, 10.03, 7.06], "O76": [4.27, 3.02, 2.95], "O77": [3.05, 8.03, 10.7], "O78": [5.58, 4.02, 5.22], "O79": [4.06, 1.57, 5.38], "O80": [1.22, 7.71, 8.17], "O81": [4.9, 7.24, 0.55], "O82": [5.77, 9.34, 2.24], "O83": [9.91, 8.88, 6.08], "O84": [9.36, 2.65, 11.87], "O85": [0.59, 2.75, 8.27], "O86": [3.69, 11.22, 1.59], "O87": [1.74, 0.5, 0.17], "O88": [1.66, 3.67, 3.96], "O89": [2.48, 11.26, 5.71], "O90": [5.43, 4.32, 8.06], "O91": [10.85, 11.23, 4.78], "O92": [9.81, 1.43, 6.62], "O93": [7.74, 8.15, 8.17], "O94": [8.78, 1.07, 9.45], "O95": [2.99, 9.04, 3.05], "O96": [2.46, 6.46, 3.79], "O97": [8.94, 3.17, 4.34], "O98": [7.73, 7.87, 0.89], "O99": [10.05, 10.32, 2.1], "O100": [0.96, 9.63, 10.01], "O101": [9.92, 3.64, 9.26], "O102": [11.85, 5.51, 8.38], "O103": [7.47, 12.08, 7.09], "O104": [0.98, 3.76, 10.89], "O105": [3.17, 9.77, 8.22], "O106": [11.57, 5.76, 3.92], "O107": [6.6, 2.77, 11.36], "Co108": [0.16, 8.13, 9.55]}}, "gap_in_hse06_ev": 5.14, "gap_in_r2scan_ev": 3.87, "levels": [{"charges": "+1/0", "above_valence_edge_in_hse06_ev": 1.52, "below_conduction_edge_in_hse06_ev": 3.61, "above_valence_edge_in_r2scan_ev": 0.29}, {"charges": "0/−1", "above_valence_edge_in_hse06_ev": 2.28, "below_conduction_edge_in_hse06_ev": 2.85, "above_valence_edge_in_r2scan_ev": 1.99}, {"charges": "−1/−2", "above_valence_edge_in_hse06_ev": 4.63, "below_conduction_edge_in_hse06_ev": 0.51, "above_valence_edge_in_r2scan_ev": 4.01}], "vertical_levels": [{"from_charge": "+1", "to_charge": "0", "above_valence_edge_in_hse06_ev": 3.23, "below_conduction_edge_in_hse06_ev": 1.91}, {"from_charge": "0", "to_charge": "+1", "above_valence_edge_in_hse06_ev": -0.2, "below_conduction_edge_in_hse06_ev": 5.33, "notes_on_hse06": ["Here it lies within the valence band."]}, {"from_charge": "0", "to_charge": "−1", "above_valence_edge_in_hse06_ev": 3.49, "below_conduction_edge_in_hse06_ev": 1.65}, {"from_charge": "−1", "to_charge": "0", "above_valence_edge_in_hse06_ev": 0.93, "below_conduction_edge_in_hse06_ev": 4.21}, {"from_charge": "−1", "to_charge": "−2", "above_valence_edge_in_hse06_ev": 5.73, "below_conduction_edge_in_hse06_ev": -0.59, "notes_on_hse06": ["Here it lies within the conduction band."]}, {"from_charge": "−2", "to_charge": "−1", "above_valence_edge_in_hse06_ev": 3.53, "below_conduction_edge_in_hse06_ev": 1.61}], "u_by_charge_in_hse06_ev": {"−1": 2.34}, "states_in_hse06": [{"charge": "+1", "unpaired_electrons": 4, "carriers": "on or beside the defect", "lowest_of_the_charges_tried_at_fermi_levels": "below 1.52 eV", "formation_energy_in_r2scan_ev": 3.02, "correction_included_in_hse06_ev": 0.29, "bonds_of_the_added_Co": "O at 1.73, O at 1.87, O at 1.92, O at 2.04 Å", "new_bonds_between_anions": ["O60–O69 at 1.44 Å"], "atoms_with_most_spin": [{"atom": "Co108", "spin": 3.1}, {"atom": "O100", "spin": 0.46, "from_the_added_atom_angstrom": 1.7, "bonds": "Co at 1.73, Ge at 1.77 Å"}, {"atom": "O80", "spin": 0.14, "from_the_added_atom_angstrom": 1.9, "bonds": "Ge at 1.75, Co at 1.87, Ge at 2.06 Å"}], "other_minima": [{"uncorrected_energy_over_this_in_hse06_ev": 0.85, "unpaired_electrons": 4}, {"uncorrected_energy_over_this_in_hse06_ev": 1.05, "unpaired_electrons": 4}, {"uncorrected_energy_over_this_in_hse06_ev": 1.11, "unpaired_electrons": 2}, {"uncorrected_energy_over_this_in_hse06_ev": 1.19, "unpaired_electrons": 2}, {"uncorrected_energy_over_this_in_hse06_ev": 1.23, "unpaired_electrons": 0}], "unpaired_electrons_tried_in_either_method": [0, 2, 4], "starts": {"HSE06": 10, "r²SCAN": 23}, "largest_force_ev_per_angstrom": 0.025, "relaxed_positions_of_atoms_that_moved_over_0.15_angstrom": {"Ge1": [2.31, 2.88, 2.59], "Ge2": [2.2, 9.41, 6.8], "Ge3": [2.37, 8.04, 4.16], "Ge4": [9.0, 3.09, 6.04], "Ge8": [8.59, 7.93, 9.64], "Ge11": [6.21, 4.16, 6.56], "Ge12": [1.84, 4.81, -0.18], "Ge14": [11.44, 7.33, -0.15], "Ge17": [4.84, 2.31, 4.27], "Ge19": [2.87, 9.46, 9.89], "Ge22": [7.9, 2.02, 3.37], "Ge23": [3.91, 11.69, 5.52], "Ge24": [1.59, 6.06, 7.6], "Ge26": [8.76, 8.87, 5.06], "Ge27": [8.97, 0.61, 7.86], "Ge28": [9.71, 11.31, 3.62], "Ge32": [10.91, 10.57, 6.42], "Ge33": [8.42, 6.54, 0.16], "Ge35": [9.87, 2.38, 10.29], "O37": [3.39, 5.18, 11.72], "O38": [9.6, 7.78, 3.98], "O39": [3.06, 8.28, 5.74], "O40": [5.29, 7.21, 7.47], "O41": [9.13, 0.8, 3.29], "O43": [8.35, 9.52, 10.28], "O45": [1.9, 5.27, 6.11], "O46": [4.68, 11.85, 7.04], "O47": [8.4, 10.39, 4.31], "O48": [10.24, 11.42, 7.78], "O49": [1.61, 1.28, 2.66], "O50": [1.05, 10.6, 1.98], "O52": [7.14, 5.59, 6.14], "O53": [7.64, 5.08, 0.64], "O55": [7.21, 8.3, 5.57], "O57": [2.96, 5.84, 8.65], "O58": [11.4, 1.58, 10.48], "O60": [10.43, 8.09, 9.59], "O62": [7.47, 3.02, 6.91], "O64": [4.87, 10.73, 4.42], "O65": [0.98, 6.31, 0.11], "O66": [6.36, 1.48, 4.01], "O68": [3.66, 10.85, 10.55], "O69": [-0.66, 7.01, 10.27], "O70": [10.23, 4.22, 6.52], "O71": [7.54, 2.54, 1.78], "O72": [0.67, 8.42, 4.58], "O73": [1.81, 3.69, 1.14], "O74": [8.22, 6.6, 10.66], "O75": [0.5, 9.98, 7.29], "O76": [4.05, 2.87, 2.81], "O77": [3.08, 8.03, 10.86], "O78": [5.14, 3.71, 5.26], "O79": [3.69, 1.24, 5.02], "O80": [1.24, 7.78, 7.6], "O82": [5.86, 9.57, 2.17], "O83": [9.94, 9.11, 6.34], "O84": [9.37, 2.83, 11.89], "O86": [3.73, 11.44, 1.87], "O87": [1.8, 0.33, 0.08], "O89": [2.4, 10.9, 5.82], "O90": [5.3, 4.41, 8.02], "O91": [11.0, 11.3, 4.84], "O92": [9.65, 1.55, 6.55], "O93": [8.12, 7.51, 8.05], "O94": [8.78, 1.3, 9.44], "O95": [3.17, 8.91, 2.91], "O96": [2.41, 6.38, 3.61], "O97": [8.63, 3.28, 4.35], "O99": [10.17, 10.49, 2.14], "O100": [1.1, 9.63, 9.98], "O101": [10.01, 3.84, 9.32], "O102": [11.95, 5.58, 8.19], "O104": [1.17, 3.83, 10.65], "O105": [3.26, 9.47, 8.2], "O106": [11.6, 5.83, 4.1], "Co108": [0.19, 8.7, 8.85]}}, {"charge": "0", "unpaired_electrons": 5, "carriers": "on or beside the defect", "lowest_of_the_charges_tried_at_fermi_levels": "above 1.52 eV and below 2.28 eV", "formation_energy_in_r2scan_ev": 3.31, "bonds_of_the_added_Co": "O at 1.75, O at 1.76, O at 1.78, O at 1.83 Å", "atoms_with_most_spin": [{"atom": "Co108", "spin": 3.35}, {"atom": "O69", "spin": 0.47, "from_the_added_atom_angstrom": 1.7, "bonds": "Co at 1.75, Ge at 1.78 Å"}, {"atom": "O100", "spin": 0.41, "from_the_added_atom_angstrom": 1.8, "bonds": "Ge at 1.75, Co at 1.78 Å"}, {"atom": "O60", "spin": 0.36, "from_the_added_atom_angstrom": 1.8, "bonds": "Ge at 1.73, Co at 1.76 Å"}], "other_minima": [{"uncorrected_energy_over_this_in_hse06_ev": 0.25, "unpaired_electrons": 5}, {"uncorrected_energy_over_this_in_hse06_ev": 0.32, "unpaired_electrons": 3}], "unpaired_electrons_tried_in_either_method": [1, 3, 5], "starts": {"HSE06": 3, "r²SCAN": 16}, "largest_force_ev_per_angstrom": 0.023, "relaxed_positions_of_atoms_that_moved_over_0.15_angstrom": {"O42": [11.66, 9.06, -0.06]}}, {"charge": "−1", "unpaired_electrons": 4, "carriers": "on or beside the defect", "lowest_of_the_charges_tried_at_fermi_levels": "above 2.28 eV and below 4.63 eV", "formation_energy_in_r2scan_ev": 5.3, "correction_included_in_hse06_ev": 0.25, "bonds_of_the_added_Co": "O at 1.78, O at 1.80, O at 1.86, O at 1.99 Å", "atoms_with_most_spin": [{"atom": "Co108", "spin": 3.17}, {"atom": "O100", "spin": 0.24, "from_the_added_atom_angstrom": 1.8, "bonds": "Ge at 1.72, Co at 1.80 Å"}, {"atom": "O60", "spin": 0.21, "from_the_added_atom_angstrom": 1.8, "bonds": "Ge at 1.70, Co at 1.78 Å"}, {"atom": "O69", "spin": 0.19, "from_the_added_atom_angstrom": 1.9, "bonds": "Ge at 1.72, Co at 1.86 Å"}], "unpaired_electrons_tried_in_either_method": [0, 2, 4], "starts": {"HSE06": 1, "r²SCAN": 13}, "largest_force_ev_per_angstrom": 0.02, "relaxed_positions_of_atoms_that_moved_over_0.15_angstrom": {"Ge2": [2.09, 9.41, 6.88], "Ge8": [8.68, 8.17, 9.45], "Ge11": [6.37, 4.17, 6.71], "Ge14": [11.77, 7.23, -0.14], "Ge17": [4.99, 2.32, 4.4], "Ge20": [6.81, 7.21, 6.83], "Ge23": [3.98, 11.64, 5.58], "Ge24": [1.46, 6.14, 7.63], "Ge25": [4.4, 10.03, 2.95], "O39": [2.89, 8.2, 5.84], "O40": [5.11, 7.0, 7.15], "O46": [4.64, 11.76, 7.16], "O49": [1.84, 1.21, 2.78], "O50": [0.98, 10.66, 2.09], "O51": [10.24, 6.5, 0.33], "O52": [7.37, 5.59, 6.46], "O53": [7.8, 5.17, 0.39], "O54": [5.88, 9.41, 11.72], "O60": [10.25, 8.28, 8.84], "O64": [4.95, 10.73, 4.44], "O68": [3.67, 10.92, 10.5], "O69": [0.37, 6.91, 10.5], "O74": [8.33, 6.76, 10.44], "O77": [3.13, 8.17, 10.93], "O78": [5.38, 3.74, 5.34], "O79": [3.87, 1.25, 5.18], "O80": [1.19, 7.84, 7.81], "O81": [5.05, 7.18, 0.52], "O86": [3.78, 11.27, 1.87], "O87": [1.83, 0.29, 0.17], "O88": [1.53, 3.6, 3.91], "O89": [2.48, 10.84, 5.77], "O93": [7.55, 8.06, 8.13], "O95": [3.07, 8.9, 3.04], "O96": [2.37, 6.35, 3.68], "O97": [8.76, 3.18, 4.41], "O99": [10.13, 10.44, 2.03], "O100": [1.08, 9.76, 9.94], "O102": [11.83, 5.61, 8.24], "O105": [3.25, 9.49, 8.2], "Co108": [0.09, 8.37, 9.38]}}, {"charge": "−2", "unpaired_electrons": 3, "carriers": "on or beside the defect", "lowest_of_the_charges_tried_at_fermi_levels": "above 4.63 eV", "formation_energy_in_r2scan_ev": 9.31, "correction_included_in_hse06_ev": 1.07, "bonds_of_the_added_Co": "O at 1.89, O at 1.93, O at 1.95, O at 2.15 Å", "atoms_with_most_spin": [{"atom": "Co108", "spin": 2.73}], "unpaired_electrons_tried_in_either_method": [1, 3], "starts": {"HSE06": 1, "r²SCAN": 12}, "largest_force_ev_per_angstrom": 0.037, "relaxed_positions_of_atoms_that_moved_over_0.15_angstrom": {"Ge2": [2.1, 9.39, 6.91], "Ge14": [11.76, 7.17, -0.09], "Ge17": [5.0, 2.33, 4.41], "Ge23": [3.97, 11.65, 5.57], "Ge24": [1.47, 6.18, 7.59], "O39": [2.97, 8.27, 5.8], "O40": [5.11, 6.96, 7.13], "O44": [2.42, 1.42, 9.9], "O46": [4.68, 11.77, 7.13], "O49": [1.87, 1.24, 2.77], "O52": [7.39, 5.6, 6.48], "O53": [7.81, 5.16, 0.43], "O54": [5.87, 9.43, 11.71], "O60": [10.25, 8.25, 8.76], "O61": [5.15, 6.49, 9.93], "O64": [4.93, 10.77, 4.39], "O68": [3.76, 10.99, 10.47], "O69": [0.4, 6.78, 10.61], "O74": [8.36, 6.75, 10.49], "O77": [3.15, 8.25, 10.92], "O78": [5.41, 3.75, 5.34], "O79": [3.87, 1.27, 5.19], "O80": [1.26, 7.87, 7.74], "O86": [3.76, 11.28, 1.81], "O87": [1.86, 0.39, 0.13], "O88": [1.55, 3.63, 3.86], "O89": [2.48, 10.85, 5.78], "O93": [7.49, 8.01, 8.23], "O96": [2.4, 6.38, 3.67], "O97": [8.77, 3.19, 4.4], "O100": [1.11, 9.94, 10.04], "O102": [11.84, 5.65, 8.21], "O105": [3.27, 9.53, 8.21], "Co108": [0.13, 8.36, 9.51]}}]}